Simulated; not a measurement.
{"molecule": "PtCpMe3", "what": "The cross section and rate for the ionisation of (cyclopentadienyl)trimethylplatinum by electrons, with its polarisability, in the gas", "formula": "C8H14Pt", "ligands": {"Cp": "cyclopentadienyl", "Me": "methyl"}, "about": "Each species is calculated as one molecule in vacuum, in its lowest form found. Molecules are chosen to fill series, and some have never been made.", "series": ["The ions of MCpMe3, in the gas", "The ions of PtMe3X, in the gas"], "method": {"structure": "The lowest form found of the neutral, a singlet, from starts that the learned potential OrbMol-v2 proposed. It was relaxed in ωB97X-D3(BJ), in PySCF.", "cross_section": "The binary-encounter-Bethe (BEB) model of Kim and Rudd (Phys. Rev. A 50, 3954), a formula with no fitted constant, on the binding and kinetic energies of Hartree–Fock orbitals from PySCF 2.15.1. Those are in def2-TZVP. The level with the largest share (94%) of the orbital that ωB97X-D3(BJ)'s ion lacks is moved to ωB97M-V's vertical ionisation energy, as is any that lies above that, and the others keep Hartree–Fock's energies, which are often too deep. The rates depend strongly on those levels, so they're rougher than the peak. It's the total over all the ions that a collision gives, but leaves out excitation followed by autoionisation. Orbitals of like energies are listed together. Atoms beyond Ne have that basis uncontracted, and SBKJC core potentials, after Huo and Kim (Chem. Phys. Lett. 319, 576). Ionisation from those cores is left out.", "on_G₀W₀'s_levels": "The same sum, on ωB97X-D3(BJ)'s orbitals in that basis, with their binding energies from PySCF's G₀W₀ (density-fitted, by analytic continuation), and with no level moved. Each estimates a band of the photoelectron spectrum, without spin–orbit coupling, though beyond about 20 eV a real band often breaks up into satellites. Levels that DFT puts deeper than 40 eV only keep DFT's energies, and are marked so. A level's make-up is Löwdin's, in the free atoms' orbitals.", "dipole_and_polarisability": "ωB97M-V without its VV10 term, in PySCF, with all electrons in x2c-TZVPPall and diffuse functions. The polarisability is the electronic part alone, from the dipole in small static fields."}, "checks_against_measurements": ["On 1 measured peak cross section of a transition metal's compound, BEB on Hartree–Fock's levels is off by 0.30 Å² (2.0%), but that is too few to judge. BEB on G₀W₀'s levels is off by 9.7%.", "The rates, and the cross sections away from the peak, aren't checked.", "On 23 measured first photoelectron bands of transition metals' compounds (mostly closed shells), G₀W₀ is off by a mean of 0.25 eV (2.6%) and at most 0.7 eV, which passes the limit of 5% that was set beforehand. Their deeper levels aren't checked.", "On 16 measured polarisabilities (of hydrides, halides, three metallocenes and OsO4), ωB97M-V is off by a mean of 0.31 Å³ (3.6%), which passes the limit of 6% that was set beforehand, as do its trends. It had no case like this one, so this counts as unchecked."], "vertical_ionisation_energy_eV": {"ωB97M-V": 8.02, "PBE0-D3(BJ)": 7.86, "r²SCAN-D4": 7.73, "B2GP-PLYP-D3(BJ)": 7.96}, "Hartree–Fock_orbitals_[binding_eV,kinetic_eV,electrons]": [[8.5, 34.5, 4, "moved to the ionisation energy"], [10.8, 36.9, 2], [11.9, 53.2, 6], [13.0, 44.4, 4], [13.9, 27.9, 6], [14.8, 36.0, 4], [15.4, 31.8, 4], [15.8, 24.4, 2], [16.0, 33.2, 6], [19.9, 26.8, 2], [20.6, 35.8, 4], [24.2, 34.7, 4], [25.1, 31.4, 2], [26.7, 41.2, 4], [32.5, 37.7, 2], [71.6, 64.0, 6], [121.7, 49.1, 2], [305.8, 435.9, 16]], "BEB_cross_section_Å²": {"10 eV": 0.862, "12 eV": 1.82, "15 eV": 4.16, "20 eV": 9.61, "30 eV": 17.7, "50 eV": 24.3, "70 eV": 25.8, "100 eV": 25.1, "200 eV": 20.0, "500 eV": 11.8, "1000 eV": 7.14}, "its_peak": {"eV": 74, "Å²": 25.8}, "BEB_rate_coefficient_for_Maxwellian_electrons_m³_per_s": {"kT = 2 eV": {"value": 1.1e-15, "with_the_methods'_highest_and_lowest_ionisation_energies": [1.1e-15, 1.2e-15]}, "kT = 3 eV": {"value": 6.7e-15, "with_the_methods'_highest_and_lowest_ionisation_energies": [6.7e-15, 7.4e-15]}, "kT = 5 eV": {"value": 3.7e-14, "with_the_methods'_highest_and_lowest_ionisation_energies": [3.7e-14, 4e-14]}, "kT = 10 eV": {"value": 1.8e-13, "with_the_methods'_highest_and_lowest_ionisation_energies": [1.8e-13, 1.9e-13]}}, "on_G₀W₀'s_levels": {"G₀W₀_levels_[binding_eV,kinetic_eV,electrons,make-up]": [[8.1, 40.2, 4, "74% C 2p"], [9.3, 54.2, 2, "60% Pt 5d, 27% C 2p"], [10.0, 51.7, 4, "58% Pt 5d, 30% C 2p"], [10.5, 35.0, 2, "66% C 2p"], [11.9, 45.1, 4, "45% C 2p, 45% Pt 5d"], [12.9, 28.9, 6, "58% C 2p, 37% H 1s"], [13.4, 36.8, 4, "77% C 2p"], [13.9, 30.8, 4, "57% C 2p, 28% H 1s"], [14.1, 27.3, 2, "82% C 2p"], [14.2, 34.2, 4, "56% C 2p, 24% H 1s"], [14.5, 26.9, 2, "54% C 2p, 30% H 1s"], [17.8, 27.1, 2, "53% C 2p, 29% H 1s"], [18.3, 36.6, 4, "48% C 2p, 25% C 2s"], [21.2, 35.8, 4, "52% C 2s, 40% H 1s"], [22.0, 32.0, 2, "52% C 2s, 38% H 1s"], [22.8, 42.0, 4, "55% C 2s, 29% C 2p"], [27.3, 38.2, 2, "62% C 2s, 25% C 2p"], [63.8, 64.5, 6, "99% Pt 5p", "DFT's"], [109.7, 50.3, 2, "96% Pt 5s", "DFT's"], [279.8, 435.5, 16, "99% C 1s", "DFT's"]], "BEB_cross_section_Å²": {"10 eV": 0.819, "12 eV": 2.36, "15 eV": 5.87, "20 eV": 12.5, "30 eV": 21.8, "50 eV": 28.9, "70 eV": 30.1, "100 eV": 29.0, "200 eV": 22.8, "500 eV": 13.3, "1000 eV": 8.05}, "its_peak": {"eV": 70, "Å²": 30.1}, "BEB_rate_coefficient_for_Maxwellian_electrons_m³_per_s": {"kT = 2 eV": 1.3e-15, "kT = 3 eV": 8.5e-15, "kT = 5 eV": 4.8e-14, "kT = 10 eV": 2.3e-13}, "agreement": "Its first level, at 8.05 eV, is within 1% of ωB97M-V's vertical ionisation energy without its spin–orbit shift. Its peak is 17% above that on Hartree–Fock's levels, and its rate at kT = 3 eV is 28% above theirs."}, "in_ωB97M-V": {"dipole_moment_D": 1.67, "mean_polarisability_Å³": 19.8}, "atoms_in_ωB97X-D3(BJ)_Å": "Pt 0.000 0.000 0.000; C -1.296 0.308 1.908; C -2.119 -0.283 0.914; C -2.226 0.650 -0.178; C -1.467 1.800 0.159; C -0.870 1.593 1.444; H -1.012 -0.153 2.854; H -2.602 -1.257 0.975; H -2.805 0.507 -1.089; H -1.339 2.684 -0.466; H -0.255 2.305 1.992; C 1.399 0.910 -1.185; H 2.189 0.217 -1.504; H 1.863 1.738 -0.627; H 0.906 1.313 -2.084; C 0.079 -1.534 -1.357; H -0.435 -2.416 -0.944; H -0.430 -1.225 -2.284; H 1.111 -1.817 -1.604; C 1.576 -0.930 0.915; H 2.371 -1.201 0.207; H 2.000 -0.258 1.678; H 1.216 -1.849 1.405", "run_times": ["ωB97X-D3(BJ) relaxations of a neutral species, with its vibrations, and its single points in four functionals and with spin–orbit coupling, and its ions at that structure, its Hartree–Fock orbitals and its dipole in small fields, in PySCF (23 atoms): 1,201 s on 16 vCPUs (Intel Xeon).", "ωB97X-D3(BJ) single points of a neutral and its cation, with the neutral's Hartree–Fock orbitals and G0W0 levels, in PySCF (23 atoms): 107 s on 16 vCPUs (AMD EPYC)."]}